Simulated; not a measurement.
{"material": "amorphous SiO₂/largely crystalline HfO₂ with an oxide layer of 75% Ga and 25% Pr", "family": "dipole layers between amorphous silica and largely crystalline hafnia", "design": {"dopant": "Ga", "codopant": "Pr", "share": 25}, "added_cations_1e14_per_cm2": {"Ga": 5.44, "Pr": 1.81}, "method": "Learned potentials made this structure. NEP89 quenched the two films, and PET-MAD relaxed them, and then, with every mass set to 25 u, melted the middle of the stack at 5000 K, held it at 3200 K for 4.5 ps, cooled it to 1400 K in 9 ps and then to 100 K, and relaxed it. r²SCAN in our DFT code at 500 eV (PAW, Γ point, dipole correction) then relaxed it for up to 12 steps, towards 0.12 eV/Å. Atoms tagged 0 stayed where the potentials put them, and those tagged 2 moved as one body. The undoped stacks' and crystalline oxides' values were calculated beforehand in our DFT code, with the same PAW files. A threshold shift is the vacuum step of a blank, which is the same stack with a layer of HfO₂, less this stack's. The learned potential is poor for open 4f shells, so it melted La in place of Pr, and only the DFT relaxation tells the two apart. There Pr is trivalent, with its 4f electrons held in the core, so their levels are left out of the gap.", "check_against_measurements": "This method missed its check: for six elements, differences between mean shifts were 0.32 V off, where 0.25 was allowed and predicting no change gives 0.44. That supports a large change's direction, and not its size. The other quantities are unchecked. No measured shift was compared for Ga. No measured shift was compared for Pr.", "limits": "There is no silicon channel, gate metal or fixed charge, and the layer was put at the interface by hand. The potentials have no explicit long-range electrostatics. PET-MAD's energies favour large dipoles more than r²SCAN's do, so it probably exaggerates differences between layers. The slab's free faces can set its gap. The melt's height is fixed by an assumed volume for each oxide, which the added thickness mostly repeats.", "note": "This is one small glass. Its step scatters from glass to glass by 0.6 to 1.2 V, depending on the layer, so only the mean of many is a prediction. A state's shares are as our DFT code divides it among the atoms, and another division would give other shares.", "caution": "Some of these results are doubtful; see the notes after them.", "zero_of_the_shifts": "The blank only adds HfO₂ to HfO₂, which should shift nothing, yet its vacuum step lies 0.26 ± 0.05 V from that of the stack with no layer, for an unknown cause. So the zero of these shifts is unsure by about that much, and those from the blank were mostly more negative than the measured ones. This layer's mean shift is negative from the blank and positive from the stack with no layer, so the calculation doesn't show which way it moves a threshold.", "threshold_shift_of_all_cells_V": {"mean": -0.034, "standard_error": 0.068, "cells": 127, "mean_from_the_stack_with_no_layer": 0.227}, "r2SCAN": {"vacuum_step_hafnia_less_silica_eV": -1.984, "slab_gap_eV": 4.091, "highest_filled_state_shares": {"Si": 0.02, "O": 0.96, "Hf": 0.0, "Ga": 0.02, "Pr": 0.01}, "lowest_empty_state_shares": {"Si": 0.0, "O": 0.4, "Hf": 0.6, "Ga": 0.0, "Pr": 0.0}, "threshold_shift_V": -0.037, "largest_force_left_eV_per_angstrom": 0.099, "dopants": {"Ga": {"effective_coordination_number": 4.01, "oxygen_bond_angstrom": 1.863, "share_of_its_oxygens_on_Si": 0.52, "share_of_its_oxygens_on_Hf": 0.43}, "Pr": {"effective_coordination_number": 5.04, "oxygen_bond_angstrom": 2.406, "share_of_its_oxygens_on_Si": 0.55, "share_of_its_oxygens_on_Hf": 0.45}}, "Si_O_Si_bridges": 40, "oxygens_on_one_Si": 16, "O_O_bonds": 0}, "structure_from_the_learned_potentials": {"cell_angstrom": [10.5, 10.5, 29.0], "elements": "Si O O Si O O Si O O O O O O O O O O O Si Si O Si O O O O Si Si O O Si O O Si Si O Si O Si Si O O O O Si Si O O O O O O O Si Si O O O Si Si Si O O Si O O O Si O O O Si O Hf Hf O Hf O O O Hf O O Hf O O O O O O Hf Hf Hf O O O O Hf O Hf Hf O O Hf Hf O O Hf O Hf Hf O Hf O Hf O Hf O O O O O Hf O O Hf O O O Hf O O O O O O O O O O O Hf O Hf O O O Ga O O Ga O Pr O Pr Ga O Ga O O O Ga O Ga", "tags": "11011001011100100110111101100100010001010000011110010010001101101000101011122212211221222112121122221112122112222112111122112212112121122122111211111111111111111111", "positions_angstrom": [[4.215, 1.812, 12.85], [3.506, 6.761, 9.88], [6.627, 9.704, 5.514], [9.462, 0.03, 10.75], [7.658, 3.757, 19.22], [6.718, 4.893, 7.708], [4.509, 2.993, 8.421], [5.894, 2.936, 9.258], [7.6, 8.615, 7.806], [8.354, 1.449, 14.997], [5.703, 5.586, 11.728], [8.146, 9.798, 10.069], [5.556, 5.339, 5.371], [1.045, 4.351, 6.032], [3.658, 10.148, 10.111], [8.348, 3.036, 8.371], [1.243, 9.675, 5.645], [7.641, 4.742, 10.227], [1.981, 7.682, 14.017], [0.204, 8.68, 6.422], [2.387, 7.746, 12.442], [6.496, 8.444, 16.485], [2.863, 0.85, 12.604], [8.289, 3.766, 16.212], [4.457, 6.346, 7.49], [9.203, 0.2, 12.319], [2.427, 6.704, 11.134], [7.862, 9.688, 6.591], [9.864, 2.401, 6.334], [0.022, 3.828, 10.777], [4.021, 10.445, 8.531], [7.293, 3.114, 5.923], [2.915, 6.08, 5.398], [0.496, 2.571, 9.884], [3.371, 5.82, 8.553], [4.822, 3.277, 6.842], [7.117, 3.914, 8.952], [0.208, 9.487, 10.538], [1.555, 5.878, 6.287], [7.067, 6.09, 11.115], [3.652, 4.265, 8.971], [3.831, 10.454, 5.41], [1.917, 5.953, 7.868], [3.85, 1.557, 8.62], [6.113, 4.17, 6.369], [3.105, 0.983, 10.94], [6.828, 7.403, 10.153], [0.647, 0.536, 15.366], [6.085, 9.581, 15.395], [1.891, 1.73, 6.263], [5.171, 9.845, 7.549], [1.841, 1.797, 10.404], [8.015, 0.734, 7.08], [0.844, 2.901, 6.768], [4.874, 5.966, 15.673], [9.223, 9.119, 5.913], [2.683, 10.059, 7.695], [0.941, 3.118, 8.381], [0.198, 8.217, 9.531], [7.905, 8.343, 9.371], [2.395, 0.167, 6.208], [2.693, 5.272, 11.822], [3.637, 6.422, 16.654], [8.362, 2.306, 6.9], [1.101, 7.094, 10.267], [4.749, 7.971, 5.492], [0.517, 7.113, 6.03], [4.431, 6.442, 5.876], [9.266, 7.471, 9.448], [0.293, 8.938, 8.028], [9.848, 1.402, 9.956], [5.069, 9.499, 5.95], [8.081, 8.578, 16.808], [3.606, 0.504, 18.371], [6.422, 2.146, 19.504], [3.708, 9.111, 21.81], [4.826, 7.363, 22.098], [6.19, 0.36, 23.571], [2.294, 7.439, 19.779], [3.707, 5.616, 21.81], [4.823, 0.362, 22.096], [0.471, 5.343, 17.507], [1.392, 0.394, 17.833], [7.489, 9.105, 23.199], [3.708, 2.114, 21.808], [10.313, 7.388, 19.872], [8.958, 5.609, 21.81], [6.235, 2.106, 21.612], [8.633, 0.356, 23.621], [5.564, 8.784, 17.825], [1.543, 9.475, 16.252], [2.24, 9.11, 23.203], [1.078, 5.74, 19.496], [3.384, 3.864, 23.622], [5.312, 2.082, 17.736], [5.446, 5.658, 18.342], [8.633, 3.854, 23.62], [4.823, 3.865, 22.096], [8.638, 7.358, 23.627], [7.486, 2.105, 23.197], [1.494, 2.057, 16.437], [3.311, 0.52, 16.188], [4.46, 6.068, 14.154], [2.238, 2.112, 23.198], [3.881, 7.169, 18.538], [0.942, 3.862, 23.572], [8.96, 9.105, 21.81], [1.193, 9.173, 19.45], [4.984, 3.606, 19.928], [10.077, 7.357, 22.102], [10.073, 3.857, 22.097], [0.989, 9.101, 21.619], [7.488, 5.606, 23.199], [10.309, 0.26, 19.993], [6.529, 9.334, 19.575], [3.39, 7.364, 23.629], [0.959, 1.826, 19.516], [8.51, 5.938, 18.22], [4.469, 1.893, 11.239], [0.238, 8.559, 17.61], [6.236, 9.104, 21.615], [6.196, 7.358, 23.572], [4.176, 3.975, 17.95], [2.738, 2.375, 18.459], [6.192, 3.86, 23.57], [2.238, 5.613, 23.202], [5.277, 4.434, 16.145], [0.985, 2.106, 21.614], [3.08, 8.687, 14.873], [9.238, 4.087, 17.885], [6.236, 5.608, 21.614], [2.938, 9.006, 17.969], [0.986, 5.606, 21.616], [2.913, 5.238, 18.917], [0.052, 3.898, 19.9], [3.384, 0.364, 23.621], [8.957, 2.105, 21.806], [7.525, 0.482, 19.236], [0.946, 7.357, 23.578], [0.942, 0.362, 23.572], [5.028, 0.359, 19.886], [6.898, 5.848, 19.566], [5.205, 7.46, 20.053], [10.074, 0.356, 22.097], [8.59, 3.578, 13.166], [6.136, 6.972, 15.954], [1.704, 6.203, 14.588], [4.365, 10.052, 14.918], [7.737, 7.769, 19.541], [2.726, 3.738, 16.386], [9.177, 4.512, 11.756], [8.415, 6.186, 12.017], [6.303, 2.502, 15.387], [4.413, 3.286, 13.476], [9.125, 9.964, 14.357], [9.273, 3.057, 14.722], [0.664, 8.526, 14.568], [1.475, 5.024, 15.907], [5.1, 0.888, 13.863], [0.492, 3.45, 15.244], [0.023, 2.478, 17.758], [9.13, 7.708, 18.179], [2.416, 0.288, 20.007], [4.281, 5.007, 12.696]]}, "structure_after_r2SCAN": {"cell_angstrom": [10.5, 10.5, 29.0], "elements": "Si O O Si O O Si O O O O O O O O O O O Si Si O Si O O O O Si Si O O Si O O Si Si O Si O Si Si O O O O Si Si O O O O O O O Si Si O O O Si Si Si O O Si O O O Si O O O Si O Hf Hf O Hf O O O Hf O O Hf O O O O O O Hf Hf Hf O O O O Hf O Hf Hf O O Hf Hf O O Hf O Hf Hf O Hf O Hf O Hf O O O O O Hf O O Hf O O O Hf O O O O O O O O O O O Hf O Hf O O O Ga O O Ga O Pr O Pr Ga O Ga O O O Ga O Ga", "tags": "11011001011100100110111101100100010001010000011110010010001101101000101011122212211221222112121122221112122112222112111122112212112121122122111211111111111111111111", "positions_angstrom": [[4.391, 2.036, 12.701], [3.546, 6.833, 9.809], [6.627, 9.704, 5.514], [9.435, 0.084, 10.722], [8.235, 4.171, 18.996], [6.718, 4.893, 7.708], [4.509, 2.993, 8.421], [5.906, 2.934, 9.243], [7.6, 8.615, 7.806], [8.847, 1.725, 15.047], [5.678, 5.432, 11.428], [8.118, 9.839, 10.064], [5.556, 5.339, 5.371], [1.045, 4.351, 6.032], [3.712, 10.196, 10.134], [8.348, 3.036, 8.371], [1.243, 9.675, 5.645], [7.735, 4.77, 10.168], [2.422, 8.052, 13.803], [0.204, 8.68, 6.422], [2.678, 8.05, 12.207], [7.053, 8.753, 16.13], [3.115, 0.943, 12.615], [8.798, 4.145, 16.034], [4.457, 6.346, 7.49], [9.207, 0.341, 12.273], [2.499, 6.87, 11.062], [7.862, 9.688, 6.591], [9.864, 2.401, 6.334], [0.014, 3.795, 10.806], [4.021, 10.445, 8.531], [7.293, 3.114, 5.923], [2.915, 6.08, 5.398], [0.49, 2.561, 9.874], [3.371, 5.82, 8.553], [4.822, 3.277, 6.842], [7.117, 3.914, 8.952], [0.18, 9.535, 10.536], [1.555, 5.878, 6.287], [7.053, 6.097, 11.03], [3.652, 4.265, 8.971], [3.831, 10.454, 5.41], [1.917, 5.953, 7.868], [3.85, 1.557, 8.62], [6.113, 4.17, 6.369], [3.158, 1.057, 10.925], [6.806, 7.439, 10.132], [1.164, 0.922, 15.107], [6.63, 9.902, 15.06], [1.891, 1.73, 6.263], [5.171, 9.845, 7.549], [1.802, 1.757, 10.457], [8.015, 0.734, 7.08], [0.844, 2.901, 6.768], [5.403, 6.323, 15.32], [9.223, 9.119, 5.913], [2.683, 10.059, 7.695], [0.941, 3.118, 8.381], [0.183, 8.266, 9.536], [7.892, 8.381, 9.374], [2.395, 0.167, 6.208], [2.683, 5.468, 11.828], [4.231, 6.82, 16.35], [8.362, 2.306, 6.9], [1.122, 7.176, 10.264], [4.749, 7.971, 5.492], [0.517, 7.113, 6.03], [4.431, 6.442, 5.876], [9.255, 7.513, 9.492], [0.293, 8.938, 8.028], [9.83, 1.413, 9.869], [5.069, 9.499, 5.95], [8.648, 8.886, 16.428], [4.196, 0.929, 18.045], [6.99, 2.543, 19.163], [4.316, 9.513, 21.491], [5.434, 7.765, 21.779], [6.799, 0.762, 23.252], [2.894, 7.843, 19.464], [4.315, 6.018, 21.491], [5.431, 0.764, 21.777], [1.004, 5.748, 17.239], [1.988, 0.809, 17.534], [8.097, 9.507, 22.88], [4.316, 2.516, 21.489], [10.908, 7.777, 19.567], [9.567, 6.011, 21.491], [6.843, 2.508, 21.293], [9.241, 0.758, 23.302], [6.178, 9.086, 17.496], [2.117, 9.886, 15.975], [2.849, 9.512, 22.884], [1.687, 6.143, 19.192], [3.992, 4.265, 23.303], [5.874, 2.475, 17.402], [6.04, 6.042, 18.004], [9.241, 4.256, 23.301], [5.431, 4.266, 21.777], [9.246, 7.759, 23.308], [8.094, 2.507, 22.878], [2.052, 2.443, 16.125], [3.87, 0.893, 15.861], [4.898, 6.394, 13.824], [2.846, 2.514, 22.879], [4.478, 7.568, 18.216], [1.55, 4.264, 23.253], [9.568, 9.507, 21.49], [1.8, 9.585, 19.152], [5.566, 4.002, 19.603], [10.685, 7.759, 21.783], [10.681, 4.259, 21.778], [1.597, 9.502, 21.3], [8.096, 6.008, 22.88], [10.914, 0.667, 19.68], [7.116, 9.731, 19.248], [3.998, 7.766, 23.31], [1.557, 2.234, 19.202], [9.066, 6.338, 17.912], [4.426, 2.122, 11.083], [0.796, 8.987, 17.334], [6.845, 9.505, 21.296], [6.804, 7.759, 23.253], [4.744, 4.369, 17.6], [3.317, 2.784, 18.135], [6.8, 4.262, 23.251], [2.846, 6.014, 22.883], [5.804, 4.796, 15.785], [1.593, 2.508, 21.295], [3.581, 9.035, 14.578], [9.789, 4.476, 17.658], [6.844, 6.009, 21.295], [3.537, 9.418, 17.66], [1.594, 6.008, 21.297], [3.505, 5.639, 18.599], [0.645, 4.298, 19.605], [3.992, 0.765, 23.302], [9.566, 2.506, 21.487], [8.098, 0.877, 18.907], [1.555, 7.758, 23.258], [1.55, 0.764, 23.253], [5.616, 0.753, 19.565], [7.463, 6.249, 19.247], [5.81, 7.847, 19.733], [10.682, 0.758, 21.778], [8.645, 3.679, 13.22], [6.695, 7.307, 15.532], [2.178, 6.582, 14.379], [4.906, 10.364, 14.613], [8.34, 8.19, 19.221], [3.231, 4.159, 16.089], [9.132, 4.537, 11.685], [8.331, 6.183, 12.024], [6.833, 2.912, 14.878], [4.471, 3.491, 13.376], [9.585, 10.246, 14.36], [9.742, 3.294, 14.644], [1.138, 8.892, 14.4], [1.924, 5.373, 15.636], [5.536, 1.221, 13.532], [0.981, 3.798, 14.921], [0.606, 2.89, 17.457], [9.727, 8.083, 17.88], [3.02, 0.698, 19.692], [4.315, 5.188, 12.588]]}, "notes_on_the_results": {"known_limit": "Where our DFT code holds a lanthanide's 4f shell in the core, it uses pslibrary's PAW files with an added f projector. That projector was set by agreement with VASP, so a repeat in VASP isn't wholly independent. "}, "run_times": ["melt and quench of 2 cells with the learned potential PET-MAD, 64 runs (164 atoms): 2,189 to 5,315 s each on 4 vCPUs (AMD EPYC, Intel Xeon).", "r²SCAN relaxation in our DFT code, 127 runs (164 atoms): 112 to 1,288 s each on 16 vCPUs (AMD EPYC, Intel Xeon).", "HSE06 single point in our DFT code, 4 runs (164 atoms): 423 to 804 s each on 16 vCPUs (AMD EPYC, Intel Xeon).", "r²SCAN relaxation in our DFT code (164 atoms): 599 s on 16 vCPUs (AMD EPYC)."]}